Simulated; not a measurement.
{"formula": "Sr3AsN", "space_group": "Pnma", "property": "lattice thermal conductivity", "of": {"temperature_K": 600}, "method": {"name": "the phonons' Boltzmann equation with three-phonon, four-phonon and isotope scattering, and wave-like tunnelling between branches, on forces from r²SCAN+rVV10", "program": "Our DFT code, phono3py 4.13 and FourPhonon 1.3, with our own scripts for the force constants", "known_error": "In our tests near 300 K, some in PBEsol, crystals that were too anharmonic for this method or had imaginary modes came out at 0.3 to 4 times the measured value."}, "notes": ["The crystal is taken as perfectly ordered, and any mixing of its elements on one kind of site, as in a solid solution, would usually lower the conductivity, and greatly if their masses differ widely.", "An element's sites are numbered in the order in which the structure lists them.", "Wavevectors q are in the reciprocal axes of the conventional cell.", "The remaining notes are on the crystal's structure and ground state.", "The gap in r²SCAN+rVV10 is typically 20 to 30% too narrow, by our tests."], "caution": "Some of these results are doubtful; see the notes after them.", "values": {"conductivity_W_per_m_K": null}, "structure": {"cell": {"a": 7.204, "b": 10.139, "c": 7.126}, "sites": [["Sr", "4c", 0.0159, 0.25, 0.0636], ["Sr", "8d", 0.21, 0.0336, 0.7096], ["As", "4c", 0.4642, 0.25, 0.9929], ["N", "4a", 0, 0, 0]], "relaxed_in": "r²SCAN+rVV10", "starting_structure": "a calculated one from the Open Quantum Materials Database"}, "ground_state": {"method": "r²SCAN+rVV10", "program": "our DFT code", "energy_above_hull_meV_per_atom": 0, "magnetic_order": "none"}, "notes_on_the_results": {"notes": ["The conductivity isn't settled, since at 600 K the calculated widths of its phonons are on average 8.3% of their frequencies, and we trust this perturbation theory only up to 8%. The fitted force constants give no imaginary phonon.", "The solution itself came to 0.98 W/(m K), as a mean over directions. That and the figures below may be far off, and count as no values. In our tests, crystals that were too anharmonic mostly came out at 0.4 to 0.9 times their measured conductivities, but CuI at 4 times. The force constants were fitted to the forces in 70 randomly displaced supercells, with Born charges found by perturbation theory in our DFT code with r²SCAN.", "By direction, the solution came to 0.91 W/(m K) along a, 1.06 along b and 0.98 along c.", "The heat capacity is 1.56 MJ/(m³ K). In displacements as large as classical thermal motion's, the cubic forces are 25% of the harmonic ones. The strongest bonds set that figure, which says little of a loosely held atom. Over all the modes, most of which carry little heat, the phonons' widths are on average 8.3% of their frequencies. Four-phonon collisions make 19% of the scattering of those that carry the heat.", "Half of the heat is carried by phonons below 54 cm⁻¹, and nine tenths below 319, in a spectrum that reaches 430 and whose widest gap runs from 220 to 263. Half is carried by free paths of over 1.7 nm, in modes that hold 3.0% of the heat capacity. Half is carried by phonons that are faster than 2.4 km/s, and half by those that live longer than 1.2 ps. These medians follow whichever modes still carry the heat, so more scattering can raise them.", "By frequency, in steps of 50 cm⁻¹ from zero, the shares of the heat are 48, 18, 8, 6, 1, 4 and 11%, with 5% above 350. By branch, counted from the lowest at each wavevector, the first 6 carry 14, 19, 14, 1, 1 and 1%, and the other 54 together 49%.", "These are the 8 modes with the largest shares of the heat on this mesh of 405 wavevectors, each with its number of equivalent wavevectors, its frequency, speed and lifetime, and their joint share: branch 3 at q = (0, 0, 1/9), ×2, 23 cm⁻¹, 4.1 km/s, 16 ps, 3.0%; branch 2 at q = (1/9, 0, 0), ×2, 15 cm⁻¹, 2.8 km/s, 33 ps, 2.7%; branch 1 at q = (1/9, 1/5, 1/9), ×8, 25 cm⁻¹, 2.4 km/s, 12 ps, 2.5%; branch 3 at q = (1/9, 1/5, 0), ×4, 38 cm⁻¹, 4.1 km/s, 6.2 ps, 2.3%; branch 2 at q = (0, 1/5, 0), ×2, 19 cm⁻¹, 2.8 km/s, 20 ps, 2.2%; branch 3 at q = (0, 1/5, 1/9), ×4, 39 cm⁻¹, 4.3 km/s, 5.0 ps, 2.0%; branch 2 at q = (0, 0, 1/9), ×2, 14 cm⁻¹, 2.7 km/s, 26 ps, 2.0%; branch 2 at q = (1/9, 0, 1/9), ×4, 20 cm⁻¹, 2.7 km/s, 15 ps, 2.0%. The modes nearest Γ also stand for the longer waves that the mesh misses, so their shares, and those of the lowest frequencies, depend on the mesh. The four-phonon rates are sampled at random, so the lifetime and share of a mode that is scattered mostly that way can be far off.", "It would be 17% higher without four-phonon scattering, the same with one isotope of each element, and 2% lower by relaxation times, which treat every collision as resisting the flow. Tunnelling between modes gives 36% of it, or 0.36 W/(m K), which is left out of the shares of the heat above. Our own correction for the longest sound waves, which phono3py's mesh samples poorly, gives 8% of the conductivity. In grains of 100 nm, whose walls scatter every phonon, it is 0.90 W/(m K), or 92% as much. That includes 0.36 W/(m K) of tunnelling, which was calculated again with the walls' scattering added to the modes' widths. Of the heat in those grains, tunnelling aside, half is carried below 72 cm⁻¹ and nine tenths below 330, and the lowest three branches carry 40%. With tunnelling, the conductivity within such a grain is 0.83 W/(m K) along a, 0.98 along b and 0.90 along c. Tunnelling isn't calculated again for the mean values without four-phonon scattering and with one isotope of each element, but is held at 0.36 W/(m K).", "By the fitted force constants, the lowest optical mode at Γ is 47 cm⁻¹, with 97% of its kinetic energy on Sr (69% on Sr2 and 29% on Sr1); and the lowest mode of the waves that double the cell, at q = (0, 1/2, 1/2), is 31 cm⁻¹, with 78% of its kinetic energy on Sr (48% on Sr1 and 29% on Sr2) and 21% on As. Under 40 cm⁻¹ the fit can be off by tens of cm⁻¹, and can hide a weak instability. A mode can be low because its atoms are heavy, so these shares needn't show which atom is held most loosely.", "At 600 K its phonons are strongly damped. Heat then also shifts their frequencies, which is left out, and can change the value by a third or more.", "A separate calculation of its harmonic spectrum, by frozen waves, found no imaginary mode at its own wavevectors.", "The remaining notes are on the crystal's structure and ground state.", "An estimate puts this formula's other structure higher. It rests on a stored DFT result in VASP's r²SCAN+rVV10, shifted by a fit to the scale of our DFT code's r²SCAN+rVV10. Only the shift depends on a structure that a learned potential relaxed."]}, "run_times": {"this_property": ["Drawing of randomly displaced supercells: 2 s on 4 vCPUs (AMD EPYC).", "Our DFT code, r²SCAN+rVV10 single point, 74 runs: from 13 s (60 atoms, 4 k-points) to 84 s (100 atoms, 12 k-points) on 16 vCPUs (AMD EPYC), summing to 35 min.", "Our DFT code, r²SCAN DFPT permittivity and Born charges with their ground state (20 atoms, 54 k-points, further k-points of its own for the field's response): 53 s on 16 vCPUs (AMD EPYC).", "phono3py and FourPhonon, phonon Boltzmann transport with three-phonon scattering and randomly sampled four-phonon processes, after a fit of force constants to given forces (20 atoms, 405 three-phonon q-points): 4.6 min on 16 vCPUs (AMD EPYC).", "Together these used 11 vCPU-hours."]}}